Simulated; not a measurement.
{"formula": "TlAg2SnBr8", "space_group": "P-1", "property": "effective masses", "method": {"name": "r²SCAN+rVV10 without spin–orbit coupling or phonons, as the bare bands' conductivity masses, averaged over each edge's carriers at 300 K", "program": "The DFT code and BoltzTraP2 26.3.1", "known_error": "We have no test on magnets or on bands as narrow as its holes', whose masses depend strongly on the functional, and whose real carriers often hop as small polarons."}, "notes": ["A carrier's mass is the harmonic mean over directions.", "The distance to the next band is the least at one k-point, among the states within 0.1 eV of the edge.", "The moments are held in their order, which a real crystal may have lost at 300 K. Another order, even of nearly the same energy, can halve or double a heavy mass.", "Values are capped at 50 mₑ. A heavier mass is only rough, and the interpolation's noise can make it far too light.", "The remaining notes are on the crystal's structure and ground state.", "r²SCAN+rVV10 can choose the wrong magnetic order, or give one to a crystal that really has none."], "caution": "Some of these results are doubtful; see the notes after them.", "structure": {"cell": {"a": 6.736, "b": 6.44, "c": 9.293, "alpha": 116.41, "beta": 91.36, "gamma": 99.04}, "sites": [["Tl", "1a", 0, 0, 0], ["Ag", "2i", 0.4897, 0.2493, 0.7778], ["Sn", "1b", 0, 0, 0.5], ["Br", "2i", 0.0651, 0.6704, 0.2159], ["Br", "2i", 0.1755, 0.8077, 0.648], ["Br", "2i", 0.3527, 0.2437, 0.5044], ["Br", "2i", 0.4951, 0.274, 0.068]], "relaxed_in": "r²SCAN+rVV10", "starting_structure": "a calculated one from the Alexandria database"}, "values": {"electron_mass_mₑ": 2.9, "electron_masses_by_direction_mₑ": {"at 4° from b": 1.3, "at 16° from the normal to the ab plane": 4.1, "at 18° from a": "over 50"}, "electron_density_of_states_mass_mₑ": 3.7, "effective_density_of_conduction_states_at_300_K_per_cm3": 1.8e+20, "distance_to_the_next_conduction_band_of_its_spin_eV": 1.32, "hole_mass_mₑ": 7.1, "hole_masses_by_direction_mₑ": {"at 7° from the normal to the ac plane": 3.4, "at 8° from [101]": 9.4, "at 24° from [1−1−1]": 43}, "hole_density_of_states_mass_mₑ": 9.1, "effective_density_of_valence_states_at_300_K_per_cm3": 6.9e+20, "distance_to_the_next_valence_band_of_its_spin_eV": 0.02}, "ground_state": {"method": "r²SCAN+rVV10", "program": "dft", "energy_above_hull_meV_per_atom": 57, "magnetic_order": "antiferromagnetic"}, "notes_on_the_results": {"notes": ["Electrons: 1.27 mₑ at 4° from b, 4.10 at 16° from the normal to the ab plane and 81 at 18° from a, with a harmonic mean of 2.88. Their density-of-states mass, with all bands and valleys, is 3.69 mₑ. At the edge's own wavevector, the next band of its spin lies 1.68 eV higher. Among the states within 0.1 eV of the edge, that vertical distance falls to about 1.32 eV.", "The gap of these bands, 0.19 eV, is well under HSE06's, 0.49, so their edges may be other states than the real ones, or have other shapes.", "The magnetic cell is twice as large as the crystal's primitive cell. That folds the bands, so the next band can be the same one, brought from another wavevector.", "The remaining notes are on the crystal's structure and ground state.", "The crystal's relaxation moved far from the starting structure.", "In r²SCAN+rVV10, a gap as narrow as this crystal's is often half the real one, or less."]}, "run_times": {"this_property": ["r²SCAN+rVV10 single point with band energies, 8 runs (24 atoms, 160 k-points, spin-polarised): from 1.7 min (bands at 1 k-point) to 4.5 min (bands at 264 k-points) on 16 vCPUs (Intel Xeon), summing to 22 min.", "BoltzTraP2, band interpolation and Boltzmann transport (24 atoms, 10 bands, 558 irreducible k-points): 7 s on 4 vCPUs (Intel Xeon).", "Together these used 5.8 vCPU-hours."]}}